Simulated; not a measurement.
{"formula": "Ni6Pt", "space_group": "C2/m", "property": "orbital make-up of the electronic states", "method": {"name": "r²SCAN, with Löwdin's projections of the states", "program": "our DFT code", "known_error": "In our tests on 61 crystals, our DFT code and VASP agreed within 0.05 eV on a centre and 1 point on a share nine times in ten, but another choice of orbitals often changes a share by 10 to 60% of itself, and typically moves a centre by 0.1 eV, or by 0.3 for an early metal's d and 0.7 for a metal's p."}, "notes": ["Our DFT code projects the states on free atoms' orbitals, made orthogonal by Löwdin's method, and our own script averages over energy, so counts and shares are approximate.", "A shell's centre is the mean energy of the middle 80% of its filled states, over all its element's atoms, and its marks are the means around their 10% and 90% points. Its count includes its share of the bonds, so a formally empty shell has one too.", "Energies are from the Fermi level, and states are counted down to −12 eV. A shell may have gaps between its marks, so its centre is a mean and needn't be a level. Weight in a distant band can pull a mark far out, and the centre too.", "Densities of states are of both spins, and are converged to about 5%, except beside narrow peaks and in dips. Those at the Fermi level are averaged over about 0.1 eV, so beside a steep edge they take in its tail.", "The rest of the states lies in shells that aren't named, such as most elements' outer s, or in no orbital, as between the atoms. Most metals' empty p shells aren't projected on, so their neighbours' counts and shares take in part of that weight.", "These states are calculated without spin–orbit coupling, which would split Pt 5d.", "The remaining notes are on the crystal's structure and ground state.", "r²SCAN can give a metal moments that are too large, or that the real one lacks, and can choose the wrong order."], "values": {"filled_shells": {"Ni 3d": {"electrons_per_atom": 8.8, "centre_eV": -2.3, "lower_mark_eV": -4.3, "upper_mark_eV": -0.8}, "Pt 5d": {"electrons_per_atom": 9.0, "centre_eV": -4.16, "lower_mark_eV": -6.3, "upper_mark_eV": -1.1}}, "states_at_the_fermi_level_per_eV_per_atom": 1.23, "mean_states_per_eV_per_atom_in_ranges_from_the_fermi_level": {"−1.5 to 0 eV": 1.7, "−0.3 to 0 eV": 1.02, "0 to 0.3 eV": 1.34, "0 to 1.5 eV": 0.67}, "shares_at_the_fermi_level_percent": {"Ni 3d": 88, "Pt 5d": 5, "the rest": 7}, "states_at_the_fermi_level_per_eV_per_atom_of_its_element": {"Ni 3d": 1.25, "Pt 5d": 0.45}}, "structure": {"cell": {"a": 10.814, "b": 2.571, "c": 6.142, "beta": 111.22}, "sites": [["Ni", "4i", 0.1457, 0, 0.4353], ["Ni", "4i", 0.2795, 0, 0.8517], ["Ni", "4i", 0.4271, 0, 0.2952], ["Pt", "2a", 0, 0, 0]], "relaxed_in": "r²SCAN", "starting_structure": "a calculated one from the Alexandria database"}, "ground_state": {"method": "r²SCAN", "program": "our DFT code", "energy_above_hull_meV_per_atom": 31, "magnetic_order": "ferromagnetic"}, "notes_on_the_results": {"notes": ["Within 1.5 eV of the Fermi level the density of states, per eV and atom and averaged over about 0.1 eV, is highest (2.90) at −1.20 eV. Within 1.5 eV of the Fermi level it is lowest (0.28) at the upper end of that range."]}, "run_times": {"this_property": ["Our DFT code, r²SCAN single point with density of states (7 atoms, 1,176 k-points, 8,112-point k-mesh for the density of states, spin-polarised): 2.0 min on 16 vCPUs (AMD EPYC)."]}}